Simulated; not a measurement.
{"title": "Selective deposition: the packing of a layer of pyrrole on amorphous HfO₂ with 6.7 OH per nm²", "series": [{"series": "Selective deposition: a layer of pyrrole on each surface", "what_changes": "the surface"}, {"series": "Selective deposition: a layer of each inhibitor on amorphous HfO₂ with 6.7 OH per nm²", "what_changes": "the inhibitor"}], "layer": "a layer of C₄H₄N from pyrrole, held by N–Hf bonds, in place of some of the face's OH", "equation": "pyrrole + OH* → C₄H₄N* + H₂O", "notation": "A star marks what is bound to the surface.", "method": {"slab": "The slab was cut from a glass that the learned potential PET-MAD-S 1.6 quenched from the melt, and that r²SCAN+rVV10 relaxed to zero stress. Its lower part is held, and carries three split water molecules. That potential placed the water, and annealed the slab, and r²SCAN+rVV10 then chose among several forms. For this record DFT relaxed all but the 49 held atoms of the slab's 105 (Hf₂₈H₁₄O₆₃), in a periodic cell of 11.05 by 10.82 Å at 92° (1.19 nm²) that is 30 Å high.", "dft": "Plane-wave PAW DFT, with a cutoff of 540 eV (around which the plane waves fade out), the Γ point alone, Gaussian smearing of 0.01 eV and a dipole correction. Each gas is one molecule in a box, at the same cutoff. Structures were converged on r²SCAN+rVV10's own forces, nearly always to 0.04 eV/Å, and to 0.1 unless a doubt says otherwise, by our optimiser, in which a learned potential only chooses the next point. Each energy is then a single point with a search for lower electronic states, magnetic ones included. The values in HSE06-D3(BJ), optB88-vdW, rev-vdW-DF2 and ωB97M-V are such single points on r²SCAN+rVV10's structures, and not those methods' own minima or saddles.", "form": "Its form is the product of a first reaction on the clean face: condensation of its N–H with the face's O–H group.", "search": "Molecules were added one at a time, from 405 starts in all, which the potential PET-MAD (PET-MAD-S 1.6, learned from r²SCAN without spin), with D3(BJ) added, relaxed and ranked. In that search each took the lowest site that was left, and the earlier ones kept theirs, though DFT may have preferred other sites at each coverage. The best were also annealed from 450 K with a second learned potential. At each listed coverage DFT took a few steps from the best few of each search, and relaxed the lowest. A lower packing may exist."}, "known_errors": ["This method's transition states missed our check against measurements: r²SCAN+rVV10 put 18 of 19, mostly of small molecules on silicon and metals, lower against the gas than experiments do, and was off by 0.38 eV on average (76% of their mean size, or 3.7 decades in a rate at 250 °C), and rev-vdW-DF2 by 0.30 eV (59%). A second check judged r²SCAN+rVV10's mean errors by pass marks that we fixed beforehand. Its measurements are mostly of small molecules, and its desorptions mostly of weakly bound ones, near 200 K. The 55 free-energy barriers to desorption from metals were 22% off, mostly too high, which passes, but is no better than guessing one value for all (rev-vdW-DF2 was 30% off, mostly too low, and misses). Without Au and Ag r²SCAN+rVV10's error is 32%, which would miss. The 31 on bare oxides and graphite were 18% off, which passes (rev-vdW-DF2 was 29% off, and misses). The 20 prefactors of desorption were 1.5 decades off, mostly too high, which only just passes, but is no better than guessing one value for all. The 16 free-energy barriers to a first reaction on metals were 26% off, mostly too low, which misses (rev-vdW-DF2 was 26% off, mostly too low, and misses). The 14 free-energy barriers to a layer's decomposition on metals were 51% off, mostly too high, which misses, and is no better than guessing one value for all (rev-vdW-DF2 was 50% off, and misses). The worst was four times too high, in a perfect layer that left its fragments no free site, and 3 more layers gave no value. The 10 chances that a precursor reacts at a collision were 4.2 decades off, too high in 8, which misses, and is no better than guessing one value for all (rev-vdW-DF2 was 4.0 decades off, too high in 8, and misses). About half of those references are our estimates from the dose that saturates a face, whereas the calculation is for its best site. The 12 chances that H₂ or CH₄ reacts at a collision with a metal were 1.6 decades off, too high in 12, which passes (rev-vdW-DF2 was 1.0 decades off, too high in 10, and passes). The 43 full layers' densities were 27% off, which misses. On metals the outcome was right for 42 of 43 molecules that react on heating, and 18 of 27 that leave whole, which misses. Another 5 of its slowest cases hadn't ended. No rate was checked for a precursor of Mo, Ru or Hf, on a native oxide, or for any precursor on a layer.", "Of 30 random early layers that were searched again, twice as hard and from another seed, 28 (nine on conductors) were compared in r²SCAN+rVV10, as the other two had since been given another form. The full layer's count changed in 10 (36%), by one molecule in seven and by two in three, so its density is rough. At the same coverage the mean energy of adding moved by 0.05 eV on average (4% of its mean size), either way. The first molecule's moved by over 0.1 eV in five, and by 0.69 eV (32%) at most.", "This is one patch of 1.2 nm² of one glass, whose sites differ from each other and from other patches'.", "Every molecule takes one form, that of the first on the clean face, and counts only if it lies about as close to the face as that. Later reactions, such as further bonds to the face or cross-links, are left out, as are the barriers to adding each molecule. The cell holds a whole number of molecules, so the density comes in steps of 0.84 per nm². A real layer has disorder and gaps that so small a cell can't show.", "Energies are electronic ones, extrapolated to no smearing, with no zero-point, thermal or entropy terms and no spin–orbit coupling. They hold for this slab and coverage, and the slab's size wasn't varied for this case.", "These are calculated steps on ideal slabs, and no forecast of whether or where a film grows, even where the methods agree. A rule that we built on such steps called 22 of 50 published cases of selective deposition rightly (44%), where always saying “no selectivity” gets 25."], "coverages": {"about": "An energy of adding is the equation's, for each molecule that was added since the row before, and is negative where that is favourable. Heights are those of each molecule's top atom above the clean face's four highest heavy atoms. The hidden share and the widest opening (a circle's diameter) are of the molecules' van der Waals spheres, seen from straight above. The spacing is the mean distance to the nearest molecule's foot. Charges are Bader's, for each molecule's largest fragment. All but the energies are r²SCAN+rVV10's.", "in_order": [{"molecules": 0, "per_nm2": 0.0, "protons_on_the_face": {"O–H": 8}, "dipole_e_Å": 0.45, "levels_from_the_vacuum_eV": {"highest_filled": -5.68, "lowest_empty": -1.4}}, {"molecules": 1, "per_nm2": 0.8, "energy_of_adding_eV": {"r²SCAN+rVV10": 0.16, "rev-vdW-DF2": 0.25, "optB88-vdW": 0.17, "HSE06-D3(BJ)": 0.02, "ωB97M-V": 0.13}, "bonds_to_the_face": {"N–Hf": {"for_each_molecule": 1.0, "mean_Å": 2.19}}, "heights_Å": [2.8], "spacing_Å": 10.8, "hidden_share": 0.17, "widest_opening_Å": 9.2, "charge_e": -0.69, "protons_on_the_face": {"O–H": 7}, "dipole_e_Å": 0.29, "levels_from_the_vacuum_eV": {"highest_filled": -5.34, "lowest_empty": -1.65}}, {"molecules": 2, "per_nm2": 1.7, "bonds_to_the_face": {"N–Hf": {"for_each_molecule": 1.0, "mean_Å": 2.17}}, "heights_Å": [2.4, 4.3], "spacing_Å": 3.4, "hidden_share": 0.34, "widest_opening_Å": 7.2, "charge_e": -0.69, "protons_on_the_face": {"O–H": 6}, "dipole_e_Å": -0.08, "levels_from_the_vacuum_eV": {"highest_filled": -5.15, "lowest_empty": -2.21}}, {"molecules": 3, "per_nm2": 2.5, "bonds_to_the_face": {"N–Hf": {"for_each_molecule": 1.3, "mean_Å": 2.31}, "C–Hf": {"for_each_molecule": 1.3, "mean_Å": 2.71}}, "heights_Å": [1.7, 2.3, 4.3], "spacing_Å": 4.2, "hidden_share": 0.53, "widest_opening_Å": 4.8, "charge_e": -0.66, "protons_on_the_face": {"O–H": 5}, "dipole_e_Å": -0.05, "levels_from_the_vacuum_eV": {"highest_filled": -5.12, "lowest_empty": -2.16}}, {"molecules": 4, "per_nm2": 3.3, "is": "the full layer", "bonds_to_the_face": {"C–Hf": {"for_each_molecule": 0.5, "mean_Å": 2.54}, "N–Hf": {"for_each_molecule": 1.0, "mean_Å": 2.19}}, "heights_Å": [2.1, 2.7, 2.8, 3.9], "spacing_Å": 3.8, "hidden_share": 0.7, "widest_opening_Å": 3.3, "charge_e": -0.67, "protons_on_the_face": {"O–H": 4}, "dipole_e_Å": -0.08, "levels_from_the_vacuum_eV": {"highest_filled": -5.22, "lowest_empty": -2.3}}, {"molecules": 5, "per_nm2": 4.2, "is": "one more than the full layer", "bonds_to_the_face": {"C–Hf": {"for_each_molecule": 0.6, "mean_Å": 2.59}, "N–Hf": {"for_each_molecule": 1.2, "mean_Å": 2.29}}, "hydrogen_bonds": {"the face's O–H to its N": {"for_each_molecule": 0.2, "mean_Å": 2.3}}, "heights_Å": [2.1, 2.7, 2.9, 3.1, 4.5], "spacing_Å": 3.4, "hidden_share": 0.81, "widest_opening_Å": 2.4, "charge_e": -0.65, "protons_on_the_face": {"O–H": 3}, "dipole_e_Å": -0.06, "levels_from_the_vacuum_eV": {"highest_filled": -5.01, "lowest_empty": -2.38}}]}, "full_layer": {"criterion": "By our own criterion the layer is full once further molecules would each gain over 0.5 eV less than the first, on average. That is the least limit that we use.", "molecules": 4, "per_nm2": 3.3, "count_by_each_method_among_the_listed_coverages": {"r²SCAN+rVV10": 4, "rev-vdW-DF2": 4, "optB88-vdW": 4, "HSE06-D3(BJ)": 4, "ωB97M-V": 4}}, "values": [{"quantity": "the energy of adding the first molecule", "eV": {"r²SCAN+rVV10": 0.16, "rev-vdW-DF2": 0.25, "optB88-vdW": 0.17, "HSE06-D3(BJ)": 0.02, "ωB97M-V": 0.13}, "agreement": "The slab's 5 methods with dispersion agree on the sign, and span 0.23 eV, or 144% of r²SCAN+rVV10's value."}, {"quantity": "the mean energy of adding a molecule, up to the full layer", "eV": {"r²SCAN+rVV10": 0.45, "rev-vdW-DF2": 0.49, "optB88-vdW": 0.4, "HSE06-D3(BJ)": 0.34, "ωB97M-V": 0.4}, "agreement": "The slab's 5 methods with dispersion agree on the sign, and span 0.15 eV, or 33% of r²SCAN+rVV10's value."}], "structure": {"about": "The full layer as r²SCAN+rVV10 relaxed it, in Å, without the hydrogens on carbon. The vacuum lies along +z.", "cell_in_the_plane": [[11.05, 0.0], [-0.3, 10.82]], "molecules": ["C 7.67 5.07 19.44; C 6.45 5.73 19.55; C 6.20 6.35 18.32; N 7.30 6.13 17.48; C 8.16 5.35 18.17", "C 2.82 3.58 20.77; C 1.67 4.33 20.42; C 2.02 5.12 19.36; N 3.35 4.92 19.02; C 3.82 3.96 19.90", "C 7.38 -0.75 19.33; C 7.36 0.67 19.42; C 7.40 1.14 18.12; N 7.44 0.08 17.23; C 7.44 -1.07 18.00", "C 3.57 11.47 18.81; C 2.18 11.40 18.95; C 1.69 10.76 17.81; N 2.69 10.45 16.95; C 3.87 10.92 17.55"], "atoms_of_the_face_that_they_are_bonded_to": "Hf 4.20 5.21 17.06; Hf 2.24 10.10 14.78; Hf 7.48 6.62 15.32; Hf 7.94 0.21 15.16; Hf 4.74 1.85 15.93"}, "notes_on_the_results": {"doubts": ["At 200 °C, with the inhibitor at 100 Pa and what it gives off at 0.1 Pa, this layer's free energy is about 0.9 eV a cell above that of a layer of 1 molecule, by r²SCAN+rVV10 and a lone molecule's thermal terms. So it would fill only with more of the inhibitor, or less of that gas."]}, "run_times": ["search for a layer's packing with the learned potential PET-MAD and D3(BJ), 6 runs (114 to 159 atoms): 325 to 617 s each on 32 vCPUs (AMD EPYC).", "r²SCAN+rVV10 relaxation, with the learned potential PET-MAD choosing the steps, 3 runs (105 to 126 atoms): 19 to 276 s each on 16 vCPUs (AMD EPYC).", "r²SCAN+rVV10 single point, with a search for lower electronic states, 8 runs (105 to 140 atoms): 115 to 355 s each on 16 vCPUs (AMD EPYC).", "anneals by molecular dynamics, and relaxations with a learned potential, and not DFT, 5 runs (112 to 140 atoms): 130 to 173 s each on one shared H100.", "r²SCAN+rVV10 start of a relaxation, with the learned potential PET-MAD choosing the steps, 25 runs (112 to 140 atoms): 56 to 230 s each on 16 vCPUs (AMD EPYC, Intel Xeon).", "r²SCAN+rVV10 relaxation of a molecule in the DFT code, with the learned potential PET-MAD choosing the steps, 2 runs (3 to 10 atoms): 13 to 24 s each on 8 vCPUs (AMD EPYC).", "r²SCAN+rVV10 single point of a molecule in the DFT code, with a search for lower electronic states, 2 runs (3 to 10 atoms): 41 to 66 s each on 8 vCPUs (AMD EPYC, Intel Xeon).", "search for a layer's weakest molecule with the learned potential PET-MAD and D3(BJ) (141 atoms): 142 s on 16 vCPUs (AMD EPYC).", "rev-vdW-DF2 single point, with a search for lower electronic states, 7 runs (105 to 140 atoms): 43 to 109 s each on 16 vCPUs (AMD EPYC, Intel Xeon).", "optB88-vdW single point, with a search for lower electronic states, 7 runs (105 to 140 atoms): 46 to 99 s each on 16 vCPUs (AMD EPYC, Intel Xeon).", "HSE06-D3(BJ) single point, with a search for lower electronic states, 7 runs (105 to 140 atoms): 19 to 24 s each on one H200.", "ωB97M-V single point, with a search for lower electronic states, 7 runs (105 to 140 atoms): 39 to 49 s each on one H200.", "rev-vdW-DF2 single point of a molecule in the DFT code, with a search for lower electronic states, 2 runs (3 to 10 atoms): 19 to 49 s each on 8 vCPUs (AMD EPYC, Intel Xeon).", "optB88-vdW single point of a molecule in the DFT code, with a search for lower electronic states, 2 runs (3 to 10 atoms): 17 to 21 s each on 8 vCPUs (AMD EPYC).", "HSE06-D3(BJ) single point of a molecule in the DFT code, with a search for lower electronic states, 2 runs (3 to 10 atoms): 17 to 54 s each on 8 vCPUs (AMD EPYC, Intel Xeon).", "ωB97M-V single point of a molecule in the DFT code, with a search for lower electronic states, 2 runs (3 to 10 atoms): 54 to 185 s each on 8 vCPUs (AMD EPYC, Intel Xeon)."]}